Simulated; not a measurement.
{"formula": "Pb(BF4)Br", "space_group": "C2/m", "property": "effective masses", "method": {"name": "r²SCAN+rVV10 without spin–orbit coupling or phonons, as the bare bands' conductivity masses, averaged over each edge's carriers at 300 K", "program": "The DFT code and BoltzTraP2 26.3.1", "known_error": "Without spin–orbit coupling, masses in compounds of Tl, Pb, Bi, Po or At can be far off, and in our tests on two lead chalcogenides were about four times the measured ones or more."}, "notes": ["A carrier's mass is the harmonic mean over directions.", "The distance to the next band is the least at one k-point, among the states within 0.1 eV of the edge.", "Spin–orbit coupling on its heavy atoms can change the masses markedly.", "Values are capped at 50 mₑ. A heavier mass is only rough, and the interpolation's noise can make it far too light.", "Coordinates of k are in the reciprocal axes of the conventional cell.", "The remaining notes are on the crystal's structure and ground state.", "Without spin–orbit coupling, the gap in r²SCAN+rVV10 of a halide of Tl or Pb is typically about 10% too narrow.", "With spin–orbit coupling a gap in r²SCAN+rVV10 is usually too narrow, so it needn't be nearer the real one than the gap without."], "caution": "The crystal's structure or ground state is in some doubt; see the notes after the results.", "structure": {"cell": {"a": 10.496, "b": 7.217, "c": 7.077, "beta": 107.99}, "sites": [["Pb", "4i", 0.2116, 0, 0.1582], ["B", "4i", 0.3683, 0, 0.7558], ["Br", "4i", 0.0348, 0, 0.758], ["F", "4i", 0.2858, 0, 0.5598], ["F", "4i", 0.5008, 0, 0.767], ["F", "8j", 0.1624, 0.3429, 0.1432]], "relaxed_in": "r²SCAN+rVV10", "starting_structure": "a calculated one from the Alexandria database"}, "values": {"electron_mass_mₑ": 1.0, "electron_masses_by_direction_mₑ": {"along b": 0.71, "at 20° from c": 1.2, "along [101]": 1.4}, "electron_density_of_states_mass_mₑ": 1.6, "effective_density_of_conduction_states_at_300_K_per_cm3": 5.3e+19, "conduction_bottom_at": "near k = (0.02, 0.35, −0.5)", "distance_to_the_next_conduction_band_eV": 0.62, "hole_mass_mₑ": 1.6, "hole_masses_by_direction_mₑ": {"along c": 0.54, "along b": "over 50", "normal to the bc plane": "over 50"}, "hole_density_of_states_mass_mₑ": 9.5, "effective_density_of_valence_states_at_300_K_per_cm3": 7.4e+20, "valence_top_at": "zone-boundary point k = (0.5, 0.5, 0)", "distance_to_the_next_valence_band_eV": 0.31}, "ground_state": {"method": "r²SCAN+rVV10", "program": "dft", "energy_above_hull_meV_per_atom": 50, "magnetic_order": "none"}, "notes_on_the_results": {"notes": ["Holes, whose edge lies at the zone-boundary point k = (0.5, 0.5, 0): 0.54 mₑ along c, 210 along b and 1900 normal to the bc plane, with a harmonic mean of 1.60. Their density-of-states mass, with all bands and valleys, is 9.53 mₑ. At the edge's own wavevector, the next band lies 0.45 eV lower. Among the states within 0.1 eV of the edge, that vertical distance falls to about 0.31 eV.", "The remaining notes are on the crystal's structure and ground state.", "The crystal's strongest bonds, judged by their lengths, formed layers before its relaxation, and now form a three-dimensional network."]}, "run_times": {"this_property": ["r²SCAN+rVV10 single point with band energies, 5 runs (14 atoms, 48 k-points): from 7 s (bands at 72 k-points) to 20 s (bands at 320 k-points) on 16 vCPUs (Intel Xeon), summing to 74 s.", "r²SCAN+rVV10 single point with band energies (14 atoms, 48 k-points, bands at 2 k-points): 15 s on 4 vCPUs (Intel Xeon).", "BoltzTraP2, band interpolation and Boltzmann transport (14 atoms, 4 bands, 575 irreducible k-points): 4 s on 4 vCPUs (AMD EPYC).", "Together these used 21 vCPU-minutes."]}}